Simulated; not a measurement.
{"formula": "NiPt2O6", "space_group": "P-31m", "property": "lattice thermal conductivity", "of": {"temperature_K": 300}, "method": {"name": "the phonons' Boltzmann equation with three-phonon, four-phonon and isotope scattering but none by electrons or spins, and wave-like tunnelling between branches, on forces from r²SCAN+U", "program": "The DFT code, phono3py 4.13 and FourPhonon 1.3, with our own scripts for the force constants", "known_error": "In our test on six metals, against the lattice's part in published calculations that have the electrons' scattering, three came within 15% and three were about 2 to 4 times too high, and four carbides and nitrides that we checked for their high values were 4 to 9 times too high."}, "notes": ["The conductivity is a mean over directions, for the perfect lattice as it is at 0 K, whether or not that survives to this temperature.", "The force constants were fitted to the forces in 100 randomly displaced supercells, without the long-range forces of Born charges, which need a gap.", "The forces are those of the ferromagnetic state that was calculated, at 0 K. Heat that the spins carry is left out, and so is their scattering of phonons. That scattering would lower the lattice's part, above all where the spins are disordered.", "The strongest bonds set the cubic forces' share, which says little of a loosely held atom.", "The carriers' medians are weighted by the heat that each mode carries, and that of the free path needn't be the product of the other two. These medians follow whichever modes still carry the heat, so more scattering can raise them.", "The carriers' speed along a direction is only its part that way, and the figures that name no direction are of the mean.", "Branches are counted from the lowest at each wavevector.", "The phonons' mesh has 1,053 wavevectors, and a listed mode's share of the heat is that of all its equivalent wavevectors together. The modes nearest Γ also stand for the longer waves that the mesh misses, so their shares, and those of the lowest frequencies, depend on the mesh.", "Tunnelling between branches is in the conductivity, and is left out of the shares of the heat and of the medians.", "The grains' walls are taken to scatter every phonon. The values by axis within one grain include tunnelling.", "The crystal is taken as perfectly ordered, and any mixing of its elements on one kind of site, as in a solid solution, would usually lower the conductivity, and greatly if their masses differ widely.", "The heat capacity and the diffusivity too are the vibrations' alone.", "The supercells' electrons are smeared by 0.2 eV, which weakens any anomaly that comes from the Fermi surface.", "Wavevectors q are in the reciprocal axes of the conventional cell.", "The values leave out spin–orbit coupling.", "The remaining notes are on the crystal's structure and ground state.", "r²SCAN+U can choose the wrong magnetic order, or give one to a crystal that really has none."], "caution": "Some of these results are doubtful; see the notes after them.", "structure": {"cell": {"a": 5.139, "c": 4.208}, "sites": [["Ni", "1a", 0, 0, 0], ["Pt", "2d", "1/3", "2/3", 0.5], ["O", "6k", 0.346, 0, 0.2518]], "relaxed_in": "r²SCAN+U (U = 2.4 eV on Ni)", "starting_structure": "a calculated one from the Alexandria database"}, "values": {"conductivity_W_per_m_K": 21, "conductivity_by_axis_W_per_m_K": {"a": 26, "b": 26, "c": 11}, "isotopically_pure_conductivity_W_per_m_K": 21, "conductivity_in_100_nm_grains_W_per_m_K": 12, "conductivity_by_axis_within_one_100_nm_grain_W_per_m_K": {"a": 16, "b": 16, "c": 6.4}, "frequency_below_which_heat_is_carried_in_100_nm_grains_cm-1": {"50%": 103, "90%": 212}, "percent_of_heat_by_the_lowest_three_branches_in_100_nm_grains": 68, "lattice_thermal_diffusivity_mm2_per_s": 7.2, "isochoric_heat_capacity_MJ_per_m3_K": 2.86, "heat_carriers": {"median_free_path_nm": 56, "median_speed_km_per_s": 2.5, "median_lifetime_ps": 22, "percent_of_heat_capacity_that_carries_half_the_heat": 3.2}, "heat_carriers_along_the_best_direction": {"median_speed_km_per_s": 2.0, "median_lifetime_ps": 22, "percent_of_heat_capacity_that_carries_half_the_heat": 1.9}, "heat_carriers_along_the_worst_direction": {"median_speed_km_per_s": 1.5, "median_lifetime_ps": 22, "percent_of_heat_capacity_that_carries_half_the_heat": 1.0}, "frequency_below_which_heat_is_carried_cm-1": {"50%": 88, "90%": 168}, "percent_of_heat_by_frequency_cm-1": {"0 to 50": 19, "50 to 75": 19, "75 to 100": 22, "100 to 125": 11, "125 to 150": 12, "150 to 175": 7, "175 to 200": 2, "200 to 225": 2, "225 to 250": 1, "over 250": 4}, "percent_of_heat_by_branch": {"1": 21, "2": 28, "3": 29, "4": 10, "5": 3, "6": 1, "7 to 27": 8}, "modes_that_carry_the_most_heat": [{"branch": 3, "at": "q = (1/9, 0, 0)", "equivalent_wavevectors": 6, "frequency_cm-1": 48, "speed_km_per_s": 5.7, "lifetime_ps": 51, "percent_of_heat": 3.9}, {"branch": 3, "at": "q = (0, 0, 1/13)", "equivalent_wavevectors": 2, "frequency_cm-1": 26, "speed_km_per_s": 4.2, "lifetime_ps": 250, "percent_of_heat": 2.5}, {"branch": 3, "at": "q = (1/9, 0, 1/13)", "equivalent_wavevectors": 12, "frequency_cm-1": 56, "speed_km_per_s": 5.3, "lifetime_ps": 22, "percent_of_heat": 2.4}, {"branch": 2, "at": "q = (1/9, 0, 0)", "equivalent_wavevectors": 6, "frequency_cm-1": 28, "speed_km_per_s": 3.4, "lifetime_ps": 81, "percent_of_heat": 2.2}, {"branch": 2, "at": "q = (1/9, 0, 1/13)", "equivalent_wavevectors": 12, "frequency_cm-1": 29, "speed_km_per_s": 3.3, "lifetime_ps": 48, "percent_of_heat": 2.0}, {"branch": 1, "at": "q = (1/9, 0, 1/13)", "equivalent_wavevectors": 12, "frequency_cm-1": 25, "speed_km_per_s": 2.6, "lifetime_ps": 74, "percent_of_heat": 2.0}, {"branch": 3, "at": "q = (1/9, 1/9, 0)", "equivalent_wavevectors": 6, "frequency_cm-1": 82, "speed_km_per_s": 5.3, "lifetime_ps": 28, "percent_of_heat": 1.3}, {"branch": 2, "at": "q = (1/3, −1/9, 1/13)", "equivalent_wavevectors": 12, "frequency_cm-1": 72, "speed_km_per_s": 2.8, "lifetime_ps": 57, "percent_of_heat": 1.2}], "heat_capacity_weighted_anharmonic_linewidth_percent_of_frequency": 0.64, "cubic_forces_at_classical_thermal_displacements_percent_of_harmonic": 13, "four_phonon_percent_of_heat_carrying_phonons_scattering": 5, "tunnelling_percent_of_conductivity": 1}, "ground_state": {"method": "r²SCAN+U", "program": "dft", "energy_above_hull_meV_per_atom": 77, "magnetic_order": "ferromagnetic"}, "notes_on_the_results": {"notes": ["Its phonons live so long that scattering by electrons, which is left out, may well dominate. So the conductivity may be several times too high, and fall too fast with temperature.", "In r²SCAN+U the crystal has no gap, or one of under 0.1 eV. Heat that electrons carry, which is most of a good metal's, is left out, and so is their scattering of phonons. In our test, InAs, InSb and black phosphorus, whose calculated gaps are under 0.1 eV, came within 13% of their measured conductivities. Cu, TiC and θ-TaN came within 15% of the lattice's part in published calculations that have that scattering, but W was 4 times as high. Al was about 2 to 3.5 times as high as published even without it. TiN, HfN, TaC and NbC, which were checked for their high values, were 4 to 9 times as high as published lattice parts.", "The conductivity would be 6% higher without four-phonon scattering, and unchanged in the relaxation-time approximation.", "Our own correction for the longest sound waves, which phono3py's mesh samples poorly, gives 7% of the conductivity.", "By the fitted force constants, the lowest optical mode at Γ is 169 cm⁻¹, moving the atoms mostly along c, with 94% of its kinetic energy on Pt; and the lowest mode of the waves that double the cell, at A, is 75 cm⁻¹, moving the atoms mostly perpendicular to c, with 85% of its kinetic energy on Pt and 15% on O. A mode can be low because its atoms are heavy, so these shares needn't show which atom is held most loosely.", "A separate calculation of its harmonic spectrum, by frozen waves, found no imaginary mode at its own wavevectors.", "The remaining notes are on the crystal's structure and ground state.", "The Ni ions lie on a symmetry axis and, by a rough count from the net moment, may have their d level partly filled. Uniform strains that split it led to no clearly lower state, but no run started from a Jahn–Teller distortion that alternates from ion to ion. So r²SCAN+U could have missed a gap that needs such a distortion, or an order of the orbitals or charges.", "The crystal comes out as a metal with its U, which suits insulators: a U favours moments, and an order of charges or orbitals that would open a gap can be missed.", "Spin–orbit coupling takes the ground state's density of states at the Fermi level from 0.32 to 0.40 per eV per atom."]}, "run_times": {"this_property": ["Drawing of randomly displaced supercells: 1 s on 4 vCPUs (AMD EPYC).", "r²SCAN+U single point, 104 runs (spin-polarised): from 21 s (27 atoms, 60 k-points) to 2.4 min (45 atoms, 112 k-points) on 16 vCPUs (AMD EPYC), summing to 89 min.", "phono3py and FourPhonon, phonon Boltzmann transport with three-phonon scattering and randomly sampled four-phonon processes, after a fit of force constants to given forces (9 atoms, 1,053 three-phonon q-points): 4.5 min on 16 vCPUs (AMD EPYC).", "Together these used 25 vCPU-hours."]}}